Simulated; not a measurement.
{"formula": "ZnAl2Te2Se2", "space_group": "C2", "property": "Bader charges", "method": {"name": "r²SCAN+rVV10, with Bader's analysis of the density", "program": "our DFT code", "known_error": "In our tests on over 100 crystals, our DFT code's and VASP's mean charges of an element differed by 0.01 e in the median, and by about 0.3 e at most, in perchlorates, where our DFT code's match a calculation with all the electrons."}, "notes": ["A Bader charge is not an oxidation state: in a salt it's usually smaller, and in an alloy it also counts how the atoms share the space.", "Our own script averages the atoms' charges, and gives any maximum of the density on a bond between two like atoms of a non-metal or metalloid to those atoms.", "The values leave out spin–orbit coupling.", "The remaining notes are on the crystal's structure and ground state.", "The gap in r²SCAN+rVV10 is typically 20 to 30% too narrow, by our tests.", "With spin–orbit coupling a gap in r²SCAN+rVV10 is usually too narrow, so it needn't be nearer the real one than the gap without."], "values": {"mean_charges_e": {"Zn": 0.71, "Al": 2.11, "Te": -1.14, "Se": -1.33}, "mean_basin_volumes_Å3": {"Zn": 15.9, "Al": 7.3, "Te": 43.2, "Se": 36.6}}, "structure": {"cell": {"a": 8.093, "b": 11.251, "c": 5.802, "beta": 133.95}, "sites": [["Zn", "2a", 0, 0, 0], ["Al", "2a", 0, 0.4973, 0], ["Al", "2b", 0, 0.2659, 0.5], ["Te", "4c", 0.229, 0.6386, 0.4951], ["Se", "4c", 0.2446, 0.3739, -0.0015]], "relaxed_in": "r²SCAN+rVV10", "starting_structure": "a calculated one from the Open Quantum Materials Database"}, "ground_state": {"method": "r²SCAN+rVV10", "program": "our DFT code", "energy_above_hull_meV_per_atom": 21, "magnetic_order": "none"}, "run_times": {"this_property": ["Our DFT code, r²SCAN+rVV10 single point with Bader charges (7 atoms, 200 k-points): 44 s on 4 vCPUs (AMD EPYC)."]}}